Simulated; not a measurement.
{"property": "XPS core-level shifts at a defect", "host": "bixbyite Y₂O₃", "formula": "Y2O3", "space_group": "Ia-3", "defect": "F on a site of O next to Hf on a site of Y", "symbol": "F_O–Hf_Y(0)", "charge": 0, "series": ["Core-level shifts of F in bixbyite Y₂O₃", "Core-level shifts of Hf in bixbyite Y₂O₃", "Core-level shifts of the host's atoms around a guest on a site of O next to Hf on a site of Y in bixbyite Y₂O₃"], "method": "Every value is calculated by DFT, and not measured, in the plane-wave PAW program VASP 6.6.1. The cell has 160 sites, on a lattice from r²SCAN in our DFT code, with one mean-value k-point, a cutoff of 410 eV and the PAW files F, Hf_sv_GW, O and Y_sv. The start is the lowest state of this charge in an earlier search of many sites, shapes and spins, in r²SCAN and HSE06. Its relaxation is in the meta-GGA r²SCAN, as a closed shell. That state's bonds, charges and core levels are used to choose at most three atoms, within 5.5 Å of the defect. On that structure, r²SCAN, the screened hybrid HSE06 and the GGA PBEsol give each one's binding energy as the difference of two total energies (ΔSCF), without and with a whole core hole. Its electron leaves the cell, the valence electrons relax, and the atoms and the other core electrons are held. The hole has no spin, and there is no spin–orbit coupling. Such an energy holds a constant of the PAW file, so only its shift is given, from a reference in the same supercell. Our own code aligns each cell with the perfect one by its far atoms' core levels, and takes out the potential of a charged defect's images, as Kumagai and Oba's point charges (Phys. Rev. B 89, 195205) in the crystal's calculated static permittivity. Bader charges are from critic2, with the smooth valence density summed in the whole density's basins, so they can differ from all-electron ones. The warm-ups start from neutral atoms' density, which in a charged cell draws a harmless warning from VASP's mixer (BRMIX).", "definitions": "A positive shift is to a higher binding energy. It's that between two peaks of one sample, with one Fermi level, in the limit of few defects. A defect that moves the Fermi level also moves all the peaks together, which isn't counted. A charged defect's own potential is counted, with no screening by free carriers or by a nearby defect of the other sign. The initial-state part is from the Kohn–Sham core level in the ground state, and the screening part is the rest, which is negative where the electrons screen the hole better than at the reference. The final state is the one that an SCF with a closed shell reached, and there are no satellites, widths or intensities. Few atoms lie beside a dilute defect, so a shift doesn't show that its peak could be seen. A small v is a vacancy.", "lab_check": "This method missed its lab check, whose mark was a mean miss of 25%. On 36 shifts of a host's atom with one or two known bonds changed, r²SCAN's mean miss was 0.63 eV, or 56% of the measured shifts' mean size (59% in HSE06 and 52% in PBEsol). Of the 34 that were measured at 0.3 eV or more, it gave 33 the right sign and 1 almost no shift, but it gave the smaller shift of Si–H in silicon the wrong sign. All are lines of O, C, Si, Ge or As, so no metal's line was checked, and none was measured at a lone defect in a bulk crystal. They are of the same bond at a surface, at an interface or in a film, where its strain, screening and charge differ. Our shift was too large in 13 of the 14 where our defect was charged (mostly O–H), and too small in 15 of the 22 where it was neutral. On 6 shifts between two forms of a guest, mostly in heavily doped or implanted samples, r²SCAN's mean miss was 2.55 eV (89%), with every sign right. Most of that miss is from two shifts in SiO₂ between forms of opposite charge, which it made about 2.5 times too large.", "known_error": "In our tests in r²SCAN, a cell about twice as large moved 35 shifts at 16 charged defects by a mean 0.02 eV (1.5% of their mean size) and at most 0.08, and 12 shifts at 6 neutral ones by a mean 0.04 eV (6%) and at most 0.15, at a deep defect in silicon. A cutoff of 600 eV with harder PAW files for the light elements moved 20 shifts by a mean 0.01 eV (0.7%). Like atoms' core levels in the perfect cells differ by up to 0.04 eV, and mostly by under 0.01, so a shift of under 0.1 eV means little. Searching 61 defects again, with three times the random moves, found a lower state at 7 of their 183 stable charges (4%).", "notes": ["In our tests on a few gas molecules, this PAW file for Hf, with its frozen core, made Hf 4f shifts from the HfO₂ molecule's line about 0.3 eV (19%) larger than all-electron ΔSCF's in PySCF."], "lines": [{"line": "F 1s", "atom": "F1", "which": "the defect's own F", "neighbours_in_r²SCAN": "4 Y at 2.28 to 2.44 Å and 5 O at 2.56 to 2.66 Å", "Bader_charge_in_r²SCAN_e": -0.86, "against": "the line of F_O(+1) in the same crystal", "shift_eV": {"r²SCAN": -1.64, "HSE06": -1.71, "PBEsol": -1.47}, "agreement_between_methods": "The three methods agree on the sign. They span 0.24 eV, or 15% of their mean size.", "parts_in_r²SCAN_eV": {"initial_state": -1.47, "screening": -0.17}, "alignment_and_images_included_in_r²SCAN_eV": -0.2, "reference_sites_in_r²SCAN": [{"neighbours": "4 Y at 2.35 to 2.48 Å and 5 O at 2.87 to 3.02 Å", "Bader_charge_e": -0.86}]}, {"line": "Hf 4f", "atom": "Hf2", "which": "the defect's own Hf", "neighbours_in_r²SCAN": "5 O at 2.07 to 2.23 Å", "Bader_charge_in_r²SCAN_e": 1.66, "against": "the line of Hf_Y(+1) in the same crystal", "shift_eV": {"r²SCAN": -1.05, "HSE06": -1.1, "PBEsol": -0.85}, "agreement_between_methods": "The three methods agree on the sign. They span 0.25 eV, or 25% of their mean size.", "parts_in_r²SCAN_eV": {"initial_state": -0.5, "screening": -0.55}, "alignment_and_images_included_in_r²SCAN_eV": -0.22, "reference_sites_in_r²SCAN": [{"neighbours": "6 O at 2.09 to 2.19 Å", "Bader_charge_e": 2.6}]}, {"line": "O 1s", "atom": "O3", "which": "the O whose bonds the defect changes most, or one of several such, which is on or near a site of its own, 2.1 Å from the nearest part of the defect", "neighbours_in_r²SCAN": "1 Hf at 2.07 Å and 3 Y at 2.33 to 2.40 Å", "Bader_charge_in_r²SCAN_e": -1.45, "against": "the line of O in the perfect crystal", "shift_eV": {"r²SCAN": 0.33, "HSE06": 0.35, "PBEsol": 0.32}, "agreement_between_methods": "The three methods agree on the sign. They span 0.03 eV, or 9% of their mean size.", "parts_in_r²SCAN_eV": {"initial_state": 0.43, "screening": -0.1}, "alignment_and_images_included_in_r²SCAN_eV": 0.04, "reference_sites_in_r²SCAN": [{"neighbours": "4 Y at 2.25 to 2.33 Å", "Bader_charge_e": -1.47}]}], "structure_in_r²SCAN": {"shape": "One F lies between the sites, with 4 Y at 2.28 to 2.44 Å and 5 O at 2.56 to 2.66 Å. One Hf lies on a 6-fold site of Y, with 5 O at 2.07 to 2.23 Å. A 4-fold site of O is empty, 2.33 Å from the F and 2.35 Å from the Hf. Those two atoms are 4.35 Å apart. The site of Y that holds Hf is of kind 2 of 2, which has 6 O at 2.25 to 2.33 Å in the perfect crystal.", "largest_force_eV_per_Å": 0.03, "triplet_above_the_closed_shell_at_this_structure_and_k_point_eV": 1.22, "nearest_and_most_shifted_atoms": {"columns": "atom, x, y and z (Å from the defect's middle), Bader charge (e), and initial-state shift (eV; F 1s, Hf 4f, O 1s and Y 3d) from its own site in the perfect crystal, or for one of the defect's own atoms from its reference", "rows": ["F1 0.514 -2.103 -0.334 -0.86 -1.47", "Hf2 -0.974 1.880 0.596 +1.66 -0.50", "O3 -1.905 0.797 2.090 -1.45 +0.43", "O4 0.020 2.931 2.086 -1.45 +0.41", "O5 -2.249 3.367 -0.207 -1.44 +0.41", "O6 -2.257 0.629 -0.642 -1.47 +0.35", "O7 0.459 3.030 -0.662 -1.47 +0.29", "Y8 2.051 -0.892 0.898 +2.11 +0.19", "Y9 -0.862 -0.926 -1.712 +2.15 +0.20", "Y10 1.728 1.515 -1.759 +2.08 +0.09", "Y11 -0.846 -3.399 1.187 +2.23 +0.14", "Y12 1.686 -3.753 -1.696 +2.23 +0.11", "O13 0.505 -1.849 2.213 -1.45 -0.25", "O14 3.043 -2.219 -0.747 -1.45 -0.29", "O15 0.591 -2.221 -2.936 -1.45 -0.18", "O16 -2.096 -2.319 -0.373 -1.45 -0.14", "O17 0.088 -4.732 -0.368 -1.45 -0.21"]}, "references": {"F_O(+1)": "One F lies on a 4-fold site of O, with 4 Y at 2.35 to 2.48 Å and 5 O at 2.87 to 3.02 Å.", "Hf_Y(+1)": "One Hf lies on a 6-fold site of Y, with 6 O at 2.09 to 2.19 Å. The site of Y that holds Hf is of kind 2 of 2, which has 6 O at 2.25 to 2.33 Å in the perfect crystal."}, "primitive_cell_Å": ["5.3045 5.3045 5.3045", "5.3045 -5.3045 -5.3045", "-5.3045 5.3045 -5.3045"], "supercell_matrix": [[-1, 1, 0], [0, -1, 1], [1, 2, 1]], "nearest_image_Å": 15}, "run_times": ["r²SCAN relaxation in VASP, with core levels and a triplet's single point, 3 runs (160 atoms): 1,657 to 2,427 s each on 16 vCPUs (AMD EPYC).", "r²SCAN relaxation of the perfect cell in VASP, with core levels and Bader charges (160 atoms): 566 s on 16 vCPUs (AMD EPYC).", "r²SCAN single point in VASP, and its Bader charges in critic2, 4 runs (160 atoms): 401 to 779 s each on 16 vCPUs (AMD EPYC, Intel Xeon).", "r²SCAN single points without a core hole and with each, in VASP, from a semilocal warm-up, 4 runs (160 atoms): 897 to 1,544 s each on 16 vCPUs (AMD EPYC, Intel Xeon).", "HSE06 single point without a core hole, in VASP, from a semilocal warm-up, 4 runs (160 atoms): 2,611 to 3,844 s each on 16 vCPUs (AMD EPYC, Intel Xeon).", "HSE06 single point with a core hole, in VASP, from a semilocal warm-up, 6 runs (160 atoms): 3,284 to 5,371 s each on 16 vCPUs (AMD EPYC, Intel Xeon).", "PBEsol single points without a core hole and with each, in VASP, from a semilocal warm-up, 4 runs (160 atoms): 484 to 850 s each on 16 vCPUs (AMD EPYC, Intel Xeon).", "PBEsol single point without a core hole, in VASP, from a semilocal warm-up (160 atoms): 256 s on 16 vCPUs (AMD EPYC)."]}